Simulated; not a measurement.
{"material": "amorphous SiO₂/largely crystalline HfO₂ with an oxide layer of 75% Ac and 25% Sr", "family": "dipole layers between amorphous silica and largely crystalline hafnia", "design": {"dopant": "Ac", "codopant": "Sr", "share": 25}, "added_cations_1e14_per_cm2": {"Ac": 5.44, "Sr": 1.81}, "method": "Learned potentials made this structure. NEP89 quenched the two films, and PET-MAD relaxed them, and then, with every mass set to 25 u, melted the middle of the stack at 5000 K, held it at 3200 K for 4.5 ps, cooled it to 1400 K in 9 ps and then to 100 K, and relaxed it. r²SCAN at 500 eV (PAW, Γ point, dipole correction) then relaxed it for up to 12 steps, towards 0.12 eV/Å. Atoms tagged 0 stayed where the potentials put them, and those tagged 2 moved as one body. The undoped stacks' and crystalline oxides' values were calculated beforehand in the DFT code, with the same PAW files. A threshold shift is the vacuum step of a blank, which is the same stack with a layer of HfO₂, less this stack's.", "check_against_measurements": "This method missed its check: for six elements, differences between mean shifts were 0.32 V off, where 0.25 was allowed and predicting no change gives 0.44. That supports a large change's direction, and not its size. The other quantities are unchecked. No measured shift was compared for Ac. Measured with Sr alone, in other stacks: the most negative of five caps of unknown dose (Kirsch et al., Applied Physics Letters, 2008), whose shifts were 0.25 to 0.6 V in size (Sivasubramani et al., VLSI Symposium 2007).", "limits": "There is no silicon channel, gate metal or fixed charge, and the layer was put at the interface by hand. The potentials have no explicit long-range electrostatics. PET-MAD's energies favour large dipoles more than r²SCAN's do, so it probably exaggerates differences between layers. The slab's free faces can set its gap. The melt's height is fixed by an assumed volume for each oxide, which the added thickness mostly repeats.", "note": "This is one small glass. Its step scatters from glass to glass by 0.6 to 1.2 V, depending on the layer, so only the mean of many is a prediction. A state's shares are as the DFT code divides it among the atoms, and another division would give other shares.", "zero_of_the_shifts": "The blank only adds HfO₂ to HfO₂, which should shift nothing, yet its vacuum step lies 0.26 ± 0.05 V from that of the stack with no layer, for an unknown cause. So the zero of these shifts is unsure by about that much, and those from the blank were mostly more negative than the measured ones.", "threshold_shift_of_all_cells_V": {"mean": -0.721, "standard_error": 0.079, "cells": 128, "mean_from_the_stack_with_no_layer": -0.456}, "r2SCAN": {"vacuum_step_hafnia_less_silica_eV": -0.513, "slab_gap_eV": 3.733, "highest_filled_state_shares": {"O": 0.94, "Si": 0.01, "Hf": 0.02, "Ac": 0.04, "Sr": 0.0}, "lowest_empty_state_shares": {"O": 0.5, "Si": 0.09, "Hf": 0.01, "Ac": 0.4, "Sr": 0.0}, "threshold_shift_V": -1.105, "largest_force_left_eV_per_angstrom": 0.119, "dopants": {"Ac": {"effective_coordination_number": 5.17, "oxygen_bond_angstrom": 2.467, "share_of_its_oxygens_on_Si": 0.46, "share_of_its_oxygens_on_Hf": 0.64}, "Sr": {"effective_coordination_number": 5.72, "oxygen_bond_angstrom": 2.556, "share_of_its_oxygens_on_Si": 0.25, "share_of_its_oxygens_on_Hf": 0.92}}, "Si_O_Si_bridges": 41, "oxygens_on_one_Si": 14, "O_O_bonds": 0}, "structure_from_the_learned_potentials": {"cell_angstrom": [10.5, 10.5, 30.0], "elements": "O O O O O O Si Si O Si Si O Si Si O O O Si O O O O O Si O Si O O O O O O Si O O Si Si Si O Si O O O O Si O O O Si O O Si Si Si O Si O O O Si O Si O O O Si O O O Si O O O Hf O Hf O O Hf O O O O O Hf Hf O O O O O O Hf O Hf O O O O Hf O O O O O O Hf Hf Hf Hf O O Hf O O O Hf Hf O O O Hf O O O Hf Hf Hf O Hf O O O Hf Hf O O Hf O O O O O Hf O Ac Sr Ac O O Ac Ac Sr O O O O O O O Ac O Ac", "tags": "0100101101011100000011111000011001011101100101010000111000100011111111112112211222121222121121121111222111121211222221222121222221211211121121111111111111111111111", "positions_angstrom": [[6.141, 8.973, 7.44], [7.077, 4.125, 13.213], [9.391, 1.949, 9.2], [10.166, 5.298, 6.394], [0.832, 7.859, 10.087], [6.963, 2.756, 8.553], [8.381, 3.212, 9.306], [1.726, 0.071, 13.391], [1.742, 6.793, 5.622], [4.28, 8.624, 10.656], [8.683, 5.002, 7.0], [8.538, 0.432, 11.185], [4.841, 6.07, 15.834], [6.06, 9.021, 16.04], [5.403, 3.307, 6.595], [3.148, 7.397, 7.799], [1.824, 9.548, 8.123], [3.17, 6.574, 6.394], [3.683, 3.306, 8.573], [4.172, 9.455, 9.19], [6.148, 5.174, 11.037], [8.468, 0.588, 13.675], [8.571, 5.954, 11.784], [3.412, 3.438, 10.156], [5.098, 7.319, 10.195], [0.199, 6.823, 6.144], [8.494, 9.266, 6.716], [4.538, 7.1, 5.666], [6.724, 8.22, 5.145], [1.892, 2.924, 10.403], [3.632, 5.043, 10.479], [7.877, 6.436, 6.779], [0.592, 8.653, 8.71], [9.134, 6.031, 14.274], [10.077, 9.801, 9.194], [9.079, 0.414, 9.713], [1.334, 8.081, 11.617], [8.472, 9.487, 14.176], [7.638, 0.006, 8.954], [7.499, 4.741, 11.772], [6.988, 9.069, 14.676], [3.407, 5.007, 6.646], [8.854, 4.558, 8.574], [1.03, 9.484, 12.377], [5.357, 8.448, 6.083], [10.383, 2.223, 12.091], [4.016, 9.436, 6.425], [7.206, 2.728, 16.098], [8.147, 7.855, 5.934], [7.968, 3.675, 6.315], [6.979, 1.038, 6.607], [7.304, 10.127, 7.428], [1.48, 2.571, 11.932], [5.036, 5.748, 10.035], [9.399, 9.428, 15.476], [4.506, 4.257, 7.562], [0.11, 7.644, 7.546], [5.345, 5.358, 8.475], [5.227, 7.64, 15.865], [3.329, 9.028, 7.874], [9.567, 7.525, 5.166], [6.842, 2.643, 6.943], [8.026, 3.468, 10.861], [4.742, 2.489, 17.476], [5.124, 9.591, 11.588], [9.736, 1.633, 13.475], [4.478, 2.633, 11.076], [0.493, 6.941, 12.466], [9.427, 2.92, 14.419], [9.393, 6.846, 12.897], [2.951, 8.063, 11.418], [2.332, 1.247, 12.404], [10.388, 3.6, 24.853], [10.128, 4.195, 18.398], [10.457, 0.228, 21.174], [10.386, 10.291, 23.328], [5.136, 9.172, 23.04], [3.427, 2.314, 20.3], [5.185, 5.991, 20.523], [5.136, 6.45, 22.841], [5.137, 3.921, 23.031], [6.884, 3.601, 24.851], [0.278, 8.339, 17.889], [8.636, 9.176, 23.035], [7.081, 9.303, 19.421], [6.886, 5.039, 23.321], [10.389, 6.407, 24.793], [10.384, 1.157, 24.805], [6.306, 2.347, 19.744], [1.635, 9.171, 23.036], [10.355, 5.542, 21.151], [3.33, 5.153, 21.174], [1.635, 7.698, 24.425], [3.656, 7.262, 19.859], [7.927, 4.25, 15.128], [8.637, 3.926, 23.039], [1.398, 8.284, 20.357], [8.871, 8.375, 20.208], [6.987, 5.137, 21.212], [10.417, 9.483, 19.488], [5.144, 1.2, 22.844], [8.636, 6.453, 22.838], [3.383, 8.847, 24.855], [6.876, 0.027, 21.13], [0.413, 2.891, 19.986], [0.898, 3.242, 17.216], [5.046, 1.15, 20.684], [1.636, 2.452, 24.43], [8.484, 6.441, 20.651], [5.136, 7.7, 24.428], [8.505, 3.033, 18.424], [8.918, 5.859, 18.83], [10.388, 5.037, 23.322], [3.387, 6.404, 24.797], [1.641, 6.448, 22.839], [10.384, 8.848, 24.852], [3.386, 10.285, 23.327], [2.009, 7.153, 17.4], [6.885, 6.407, 24.796], [6.886, 8.849, 24.854], [8.637, 1.205, 22.844], [3.213, 9.181, 19.578], [1.638, 3.919, 23.035], [7.024, 8.797, 17.395], [3.387, 3.598, 24.852], [3.387, 5.037, 23.322], [8.635, 7.703, 24.423], [5.138, 2.453, 24.426], [3.389, 1.156, 24.796], [1.649, 1.488, 20.724], [1.632, 1.198, 22.847], [2.971, 2.819, 15.249], [5.279, 10.38, 16.148], [6.886, 10.291, 23.329], [6.35, 3.395, 17.933], [0.956, 6.656, 15.893], [4.272, 5.556, 14.416], [8.637, 2.453, 24.43], [8.738, 0.069, 18.852], [3.311, 10.43, 21.239], [6.891, 1.158, 24.804], [1.663, 0.21, 19.125], [5.378, 4.889, 18.93], [1.719, 6.347, 20.716], [5.078, 10.078, 19.325], [9.079, 7.279, 16.619], [3.103, 3.912, 18.466], [8.564, 1.998, 20.601], [6.261, 5.199, 16.148], [1.98, 3.803, 12.834], [6.243, 0.93, 10.997], [4.358, 3.434, 13.606], [9.103, 1.21, 16.61], [6.539, 7.482, 20.122], [0.485, 0.857, 14.189], [2.987, 8.888, 17.623], [1.36, 5.714, 18.776], [3.584, 5.888, 16.891], [9.327, 4.744, 16.49], [2.75, 10.102, 14.474], [3.202, 0.76, 16.502], [8.854, 8.387, 13.024], [1.081, 4.39, 15.054]]}, "structure_after_r2SCAN": {"cell_angstrom": [10.5, 10.5, 30.0], "elements": "O O O O O O Si Si O Si Si O Si Si O O O Si O O O O O Si O Si O O O O O O Si O O Si Si Si O Si O O O O Si O O O Si O O Si Si Si O Si O O O Si O Si O O O Si O O O Si O O O Hf O Hf O O Hf O O O O O Hf Hf O O O O O O Hf O Hf O O O O Hf O O O O O O Hf Hf Hf Hf O O Hf O O O Hf Hf O O O Hf O O O Hf Hf Hf O Hf O O O Hf Hf O O Hf O O O O O Hf O Ac Sr Ac O O Ac Ac Sr O O O O O O O Ac O Ac", "tags": "0100101101011100000011111000011001011101100101010000111000100011111111112112211222121222121121121111222111121211222221222121222221211211121121111111111111111111111", "positions_angstrom": [[6.141, 8.973, 7.44], [7.257, 4.147, 13.29], [9.391, 1.949, 9.2], [10.166, 5.298, 6.394], [0.852, 7.876, 10.092], [6.963, 2.756, 8.553], [8.384, 3.209, 9.317], [1.952, 0.052, 13.379], [1.742, 6.793, 5.622], [4.334, 8.578, 10.631], [8.683, 5.002, 7.0], [8.563, 0.412, 11.2], [5.105, 6.076, 16.009], [6.386, 9.004, 16.265], [5.403, 3.307, 6.595], [3.148, 7.397, 7.799], [1.824, 9.548, 8.123], [3.17, 6.574, 6.394], [3.683, 3.306, 8.573], [4.172, 9.455, 9.19], [6.247, 5.213, 11.104], [8.703, 0.507, 13.77], [8.699, 5.955, 11.849], [3.46, 3.441, 10.164], [5.202, 7.317, 10.132], [0.199, 6.823, 6.144], [8.494, 9.266, 6.716], [4.538, 7.1, 5.666], [6.724, 8.22, 5.145], [1.937, 2.96, 10.43], [3.734, 5.035, 10.526], [7.877, 6.436, 6.779], [0.592, 8.653, 8.71], [9.343, 5.979, 14.358], [10.077, 9.801, 9.194], [9.08, 0.413, 9.723], [1.428, 8.038, 11.614], [8.763, 9.429, 14.311], [7.638, 0.006, 8.954], [7.618, 4.754, 11.83], [7.339, 8.934, 14.918], [3.407, 5.007, 6.646], [8.854, 4.558, 8.574], [1.22, 9.434, 12.411], [5.357, 8.448, 6.083], [10.484, 2.177, 12.154], [4.016, 9.436, 6.425], [7.495, 2.715, 16.283], [8.147, 7.855, 5.934], [7.968, 3.675, 6.315], [6.979, 1.038, 6.607], [7.304, 10.127, 7.428], [1.575, 2.559, 11.966], [5.131, 5.737, 10.058], [9.75, 9.412, 15.567], [4.506, 4.257, 7.562], [0.11, 7.644, 7.546], [5.345, 5.358, 8.475], [5.546, 7.626, 16.185], [3.329, 9.028, 7.874], [9.567, 7.525, 5.166], [6.842, 2.643, 6.943], [8.078, 3.487, 10.876], [4.994, 2.488, 17.68], [5.147, 9.52, 11.598], [9.941, 1.582, 13.579], [4.557, 2.639, 11.033], [0.63, 6.888, 12.469], [9.63, 2.851, 14.542], [9.561, 6.795, 12.978], [3.023, 7.934, 11.337], [2.447, 1.218, 12.324], [10.715, 3.66, 25.056], [10.428, 4.176, 18.508], [10.79, 0.251, 21.381], [10.713, 10.35, 23.53], [5.464, 9.232, 23.243], [3.744, 2.353, 20.554], [5.513, 6.015, 20.69], [5.463, 6.51, 23.044], [5.464, 3.981, 23.234], [7.212, 3.661, 25.053], [0.566, 8.33, 18.094], [8.963, 9.236, 23.238], [7.412, 9.325, 19.648], [7.213, 5.099, 23.524], [10.716, 6.466, 24.996], [10.711, 1.217, 25.007], [6.606, 2.343, 19.907], [1.963, 9.231, 23.239], [10.689, 5.595, 21.38], [3.665, 5.206, 21.383], [1.963, 7.758, 24.628], [3.985, 7.299, 20.037], [8.17, 4.217, 15.247], [8.964, 3.986, 23.242], [1.732, 8.314, 20.556], [9.202, 8.39, 20.42], [7.308, 5.169, 21.419], [10.743, 9.494, 19.681], [5.471, 1.26, 23.046], [8.964, 6.513, 23.041], [3.71, 8.906, 25.058], [7.19, 0.058, 21.347], [0.739, 2.9, 20.14], [1.235, 3.234, 17.353], [5.353, 1.163, 20.871], [1.964, 2.512, 24.632], [8.816, 6.458, 20.836], [5.463, 7.76, 24.63], [8.821, 3.021, 18.573], [9.261, 5.844, 19.034], [10.716, 5.097, 23.524], [3.714, 6.464, 25.0], [1.968, 6.508, 23.042], [10.712, 8.908, 25.055], [3.713, 10.345, 23.53], [2.293, 7.153, 17.576], [7.213, 6.467, 24.999], [7.214, 8.909, 25.056], [8.965, 1.265, 23.047], [3.542, 9.213, 19.717], [1.965, 3.978, 23.238], [7.36, 8.863, 17.618], [3.715, 3.658, 25.055], [3.714, 5.096, 23.525], [8.963, 7.763, 24.626], [5.465, 2.513, 24.629], [3.716, 1.216, 24.999], [1.971, 1.498, 20.906], [1.96, 1.258, 23.049], [3.326, 2.858, 15.22], [5.615, 10.37, 16.266], [7.214, 10.351, 23.531], [6.616, 3.373, 18.088], [1.225, 6.64, 16.084], [4.522, 5.727, 14.551], [8.964, 2.512, 24.633], [9.066, 0.084, 19.065], [3.632, 10.445, 21.429], [7.218, 1.218, 25.007], [1.982, 0.23, 19.306], [5.697, 4.904, 19.109], [2.047, 6.386, 20.904], [5.406, 10.097, 19.519], [9.367, 7.267, 16.766], [3.393, 3.918, 18.681], [8.886, 2.024, 20.779], [6.495, 5.15, 16.263], [2.065, 3.784, 12.876], [6.249, 0.888, 11.07], [4.54, 3.697, 13.506], [9.292, 1.152, 16.781], [6.873, 7.501, 20.323], [0.744, 0.842, 14.226], [3.278, 8.894, 17.778], [1.67, 5.728, 18.982], [3.852, 5.862, 17.064], [9.575, 4.714, 16.61], [3.042, 10.117, 14.413], [3.51, 0.786, 16.489], [9.063, 8.344, 13.121], [1.353, 4.368, 15.184]]}, "run_times": ["melt and quench of 2 cells with the learned potential PET-MAD, 64 runs (163 atoms): 2,123 to 6,211 s each on 4 vCPUs (AMD EPYC, Intel Xeon).", "r²SCAN relaxation, 128 runs (163 atoms): 343 to 2,501 s each on 16 vCPUs (AMD EPYC, Intel Xeon).", "HSE06 single point, 4 runs (163 atoms): 776 to 2,224 s each on 16 vCPUs (AMD EPYC, Intel Xeon)."]}